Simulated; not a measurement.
{"formula": "Ba2PdInO6", "space_group": "Fm-3m", "property": "electric field gradients and quadrupole couplings", "method": {"name": "r²SCAN", "program": "dft", "known_error": "In our tests on 74 crystals, none a known magnet or with a U, 83 quadrupole couplings lay typically 10% from the measured ones, but small ones can be far off, and in four salts with nearly degenerate d orbitals Fe's Mössbauer splittings were mostly 1.6 to 3 times too large."}, "notes": ["The gradients are for atoms at rest. Vzz is the tensor's principal value of largest size. A coupling is the size of eQVzz/h, for the isotope's tabulated quadrupole moment Q (Stone, IAEA, INDC(NDS)-0833, 2021).", "Spin–orbit coupling is left out, which can move the gradients at and beside In. In our tests it moved some heavy elements' by next to nothing, and Bi's in Bi₂Se₃ by over half.", "The gradients are those of the magnetic state, whose order, uneven filling of the orbitals or slight distortion can give a site a gradient or an asymmetry that the structure's symmetry forbids. Where it makes a site's atoms differ, the largest is given. An NQR line leaves out the hyperfine field of that order, which would split it.", "The remaining notes are on the crystal's structure and ground state.", "Without a U, r²SCAN can turn an insulating oxide or halide with moments into a metal.", "r²SCAN can give a metal moments that are too large, or that the real one lacks, and can choose the wrong order."], "caution": "The crystal's structure or ground state is in some doubt; see the notes after the results.", "structure": {"cell": {"a": 8.227}, "sites": [["Ba", "8c", 0.25, 0.25, 0.25], ["Pd", "4a", 0, 0, 0], ["In", "4b", 0.5, 0.5, 0.5], ["O", "24e", 0.2414, 0, 0]], "relaxed_in": "r²SCAN", "starting_structure": "a calculated one from the Alexandria database"}, "values": {"sites": {"Ba": {"Vzz_1e21_V_per_m2": 0.0}, "Pd": {"Vzz_1e21_V_per_m2": 0.0}, "In": {"Vzz_1e21_V_per_m2": 0.0}, "O": {"Vzz_1e21_V_per_m2": 14.6, "asymmetry": 0.0, "Vzz_axis": "along ⟨100⟩ (along its bonds to In and Pd)", "isotope": "17O", "quadrupole_coupling_size_MHz": 9.04, "highest_NQR_line_MHz": 2.71}}}, "ground_state": {"method": "r²SCAN", "program": "dft", "energy_above_hull_meV_per_atom": 73, "magnetic_order": "ferromagnetic"}, "notes_on_the_results": {"notes": ["Among the atoms of O, Vzz lies along 3 different directions.", "By Löwdin's projections, O's p orbital along the axis of Vzz holds 1.42 electrons, and the two across it 1.75 each on average. These counts move charge from anions to cations, so they compare only between sites with like neighbours, and to about 0.03 electron. In our tests such counts followed large changes of a gradient, but not always those of about 10%.", "The remaining notes are on the crystal's structure and ground state.", "The Pd ions lie on a symmetry axis and, by a rough count from the net moment, may have their d level partly filled. Uniform strains that split it led to no clearly lower state, but no run started from a Jahn–Teller distortion that alternates from ion to ion. So r²SCAN could have missed a gap that needs such a distortion, or an order of the orbitals or charges."]}, "run_times": {"this_property": ["r²SCAN single point with electric field gradients, 2 runs (10 atoms, spin-polarised): 10 s (14×14×14 k-mesh) and 20 s (11×11×11 k-mesh) on 16 vCPUs.", "r²SCAN single point (10 atoms, 1,024 k-points, spin-polarised): 46 s on 4 vCPUs (Intel Xeon).", "Together these used 11 vCPU-minutes."]}}